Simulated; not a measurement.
{"fragment": "cod", "formula": "C8H12", "abbreviations": {"cod": "1,5-cyclooctadiene, C8H12"}, "face": "IrSi(011)", "about": "Part of a network of reactions for the thermal atomic layer deposition of IrSi on itself. The slab was cut from the crystal at rev-vdW-DF2's lattice (a = 5.556, b = 3.295, c = 6.265 Å), and is 7.4 Å thick, with its lowest 50% of atoms held and Si outermost. In rev-vdW-DF2 it had the lowest surface energy, by only 1 to 3%, of 38 endings of 9 low-index faces that aren't polar, each in its smallest cell, at chemical potentials midway between those of the film's equilibria with its two neighbouring solids. In rev-vdW-DF2's tests of this slab with Cl, CO and an adatom, a finer k-mesh than the energies' moved an energy of adsorption by up to 0.03 eV (1.6%), and more held layers by 0.07 eV (4.1%), where the percentages are of those energies' mean size.", "method": "Plane-wave PAW DFT. rev-vdW-DF2 made the structures and vibrations, from starts that learned potentials proposed, and r²SCAN+rVV10, optB88-vdW and RPBE are single points on those structures. optB88-vdW is close kin to rev-vdW-DF2, so their agreement shows little, and RPBE has no dispersion, so it binds large fragments too weakly. A star marks what is adsorbed. Each fragment is alone in its cell on a clean face, where a film that grows is crowded and rough. Energies are electronic, with no zero-point energy unless they say so. The slab is Ir48Si48, with its lowest 48 atoms held, in a cell of 1.57 nm² by 25 Å, with a dipole correction. Its k-mesh is 2×2 shifted for structures and 2×2 shifted for energies, which are extrapolated from a Gaussian smearing of 0.2 eV. Each energy had a search for lower electronic states. rev-vdW-DF2's also tested for a magnet, and the other methods have spin only where it found one. Free molecules and solids were relaxed in rev-vdW-DF2 too, in cells and meshes of their own, and each method has one cutoff for them and the slab. Atoms count as bonded within 1.22 times the sum of their covalent radii plus 0.1 Å, and hollows of different stacking aren't told apart. Wavenumbers are with the slab held still, so by the reduced mass the stretch of a bond to one of its atoms is too low, by up to about half where that atom is much the lighter.", "search": "The learned potential PET-MAD relaxed 112 starts, which were made by docking it at random sites. It then tried 96 changes to the lowest. Another learned potential relaxed 144 more starts. DFT relaxed 2 of the proposed structures.", "known_errors": ["Against 9 binding energies of H, O and small molecules on Ru, Rh and Ir, derived from measurements, the mean absolute error was 0.33 eV (29% of the mean size) in rev-vdW-DF2, 0.49 (43%) in r²SCAN+rVV10, 0.33 (29%) in optB88-vdW and 0.29 (25%) in RPBE. In rev-vdW-DF2, all of them were too strong. RPBE's error is mostly that of NH₃ and two alkanes, which it binds too weakly or not at all. In rev-vdW-DF2, 7 differences between them of over 0.2 eV (0.61 on average) were 25% off, and 100% had the right sign. So rev-vdW-DF2 missed our pass mark (0.2 eV and 25%, with differences under 50% off and 85% right in sign). Trends between faces are barely tested. No measured case had a halogen, a precursor or a large ligand, or was on Mo or a compound.", "A random 75 early fragments were searched again, about three times as hard and from another seed. In rev-vdW-DF2 that found a state over 0.1 eV lower (3% of a mean formation energy) in 6 of them, by at most 0.8 eV. The larger ones among them had had about 50 to 65 starts on PET-MAD, where later ones have 112."], "first_starts_that_became_something_else_on_PET-MAD": {"cyclo[CCH2CH2CHCHCH2CH2CH]* + H*": 2, "[CH]1[CH][CH]2[CH2][CH2][CH][CH]2[CH2]1* + H*": 1}, "adsorption_energy_eV": {"reaction": "cod(g) → cod*", "rev-vdW-DF2": -1.87, "r²SCAN+rVV10": -2.36, "optB88-vdW": -1.67, "RPBE": -0.03, "range": "2.33 eV, 157% of their mean size (0.69 eV without RPBE)", "signs": "too near zero to tell"}, "formation_energy_eV": {"reaction": "8 CH4(g) → cod* + 10 H2(g)", "rev-vdW-DF2": 6.32, "r²SCAN+rVV10": 6.85, "optB88-vdW": 6.45, "RPBE": 9.27, "range": "2.95 eV, 41% of their mean size (0.53 eV without RPBE)", "signs": "agree"}, "desorption": {"about": "Whole, by detailed balance with an ideal gas, assuming that every collision sticks with no barrier, on 15 sites a nm². It may react sooner. The adsorbate's atoms vibrate harmonically on a rigid slab, with imaginary modes and those under 50 cm⁻¹ raised to that, which understates the entropy of what is loosely bound.", "°C": [200, 300, 400], "rev-vdW-DF2_zero_point_change_on_adsorbing_eV": 0.03, "free_energy_of_adsorption_at_10_Pa_eV": {"rev-vdW-DF2": [-0.33, -0.01, 0.31], "r²SCAN+rVV10": [-0.83, -0.51, -0.19], "optB88-vdW": [-0.13, 0.19, 0.5]}, "log10_rate_constant_per_s": {"rev-vdW-DF2": [0.4, 3.7, 6.1], "r²SCAN+rVV10": [-4.9, -0.6, 2.4], "optB88-vdW": [2.5, 5.5, 7.6], "range": [7.4, 6.1, 5.2]}, "unbound_at_this_structure_or_too_weakly_bound_for_a_rate_in": ["RPBE"]}, "in_rev-vdW-DF2": {"bonded": "C to 1 Ir (×2); C to 1 Si (×2)", "bonds_to_the_slab_Å": {"C1–Ir(s)": [2.26], "C3–Si(s)": [1.88], "C11–Ir(s)": [2.25], "C13–Si(s)": [1.88]}, "own_bonds_Å": {"C1–C3": 1.55, "C3–C5": 1.53, "C5–C8": 1.54, "C8–C11": 1.52, "C11–C13": 1.53, "C13–C15": 1.53, "C1–C18": 1.53, "C15–C18": 1.54}, "bader_charge_e": -1.29, "bader_charges_e": {"C1": -0.11, "C3": -0.63, "C5": 0.05, "C8": 0.03, "C11": -0.11, "C13": -0.63, "C15": 0.05, "C18": 0.04}, "work_function_eV": {"clean": 4.95, "with_it": 4.47}, "d_band_centre_of_the_bonded_atoms_when_clean_eV": -2.11, "largest_move_of_a_slab_atom_Å": 0.24, "wavenumbers_cm-1": "97 125 131 200 210 238 288 310 339 381 404 498 595 605 639 665 726 748 799 817 827 910 947 954 995 1000 1033 1061 1073 1099 1124 1135 1167 1198 1200 1221 1254 1267 1273 1293 1324 1327 1338 1352 1403 1408 1427 1456 2851 2860 2874 2918 2921 2927 2929 2936 2939 2948 2957 2969", "poses_and_their_eV_above_it_on_the_structures_mesh": [["C to 1 Ir (×2); C to 1 Si (×2)", 0.0], ["C to 1 Ir (×2); C to 1 Si (×2)", 0.48]], "structure_Å": "C1 0.00 0.00 1.51; H2 -1.04 0.37 1.45; C3 -0.09 -1.49 1.90; H4 -1.12 -1.71 2.24; C5 0.88 -2.09 2.93; H6 0.44 -3.05 3.25; H7 0.89 -1.46 3.83; C8 2.31 -2.40 2.46; H9 2.95 -2.47 3.37; H10 2.34 -3.40 2.01; C11 3.04 -1.44 1.52; H12 4.08 -1.81 1.43; C13 3.10 0.05 1.84; H14 4.14 0.32 2.08; C15 2.18 0.68 2.89; H16 2.62 1.65 3.17; H17 2.21 0.07 3.80; C18 0.72 0.96 2.46; H19 0.11 1.01 3.38; H20 0.67 1.96 2.01; Ir(s) 0.46 0.21 -0.69; Si(s) 0.14 -2.13 0.14; Ir(s) 2.46 -1.85 -0.61; Si(s) 2.73 0.61 0.08"}, "run_times": ["a search for a fragment's poses with the learned potential PET-MAD (116 atoms): 792 s on 16 vCPUs (AMD EPYC).", "relaxations with a learned potential, and not DFT (116 atoms): 25 s on one shared H100.", "rev-vdW-DF2 relaxation of a slab, 3 runs (96 to 116 atoms): 55 to 217 s each on 16 vCPUs (AMD EPYC).", "rev-vdW-DF2 single point on a slab, with a search for lower electronic states, 3 runs (96 to 116 atoms): 29 to 1,374 s each on 16 vCPUs (AMD EPYC, Intel Xeon).", "r²SCAN+rVV10 single point on a slab, with a search for lower electronic states, 2 runs (96 to 116 atoms): 116 to 221 s each on 16 vCPUs (AMD EPYC, Intel Xeon).", "optB88-vdW single point on a slab, with a search for lower electronic states, 2 runs (96 to 116 atoms): 31 to 80 s each on 16 vCPUs (AMD EPYC, Intel Xeon).", "RPBE single point on a slab, with a search for lower electronic states, 2 runs (96 to 116 atoms): 21 to 30 s each on 16 vCPUs (AMD EPYC).", "rev-vdW-DF2 force constants of an adsorbate by finite differences in the DFT code, 4 runs (116 atoms): 552 to 1,005 s each on 16 vCPUs (AMD EPYC, Intel Xeon)."]}